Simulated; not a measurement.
{"formula": "IrPS", "space_group": "P2_13", "property": "point defect", "of": {"defect": "Br on S's site"}, "method": {"name": "HSE06 supercell at one k-point, with the atoms held where r²SCAN left them after a search in PBEsol, and corrected for its size", "program": "VASP 6.6.1, with our DFT code for the band gap and the permittivities, and pydefect 0.10.1 for the correction"}, "notes": ["Charges from +1 to −1 were calculated, in a supercell of 48 atoms whose images lie 9.8 Å apart. There, at one mean-value k-point, away from Γ, VASP relaxed eleven defect structures with PBEsol, and then, with r²SCAN, the best at each charge that the defect held. A relaxation stops, often at its first step in the second functional, once it is predicted to gain under 4 meV more in the first or 8 meV in the second, and that gain is counted. One that runs out of steps may have up to 50 meV left. The size correction (after Kumagai and Oba) uses a static permittivity of 15.6.", "This method has missed carriers that trap themselves on low-spin Co in its oxides, so it may miss one on Ir here, and a level near a band edge may in truth be deeper.", "Only the nearest neighbours are listed, so longer bonds may be left out.", "The remaining notes are on the crystal's structure and ground state.", "The gap in r²SCAN is typically 20 to 30% too narrow, by our tests."], "caution": "Some of these results are doubtful; see the notes after them.", "values": {"host_band_gap_eV": 2.71, "stable_charges": [1, 0, -1], "transition_levels": [{"charges": "+1/0", "above_valence_band_eV": 2.35, "below_conduction_band_eV": 0.36}, {"charges": "0/-1", "above_valence_band_eV": 2.69, "below_conduction_band_eV": 0.02}]}, "structure": {"cell": {"a": 5.667}, "sites": [["Ir", "4a", 0.2562, 0.2562, 0.2562], ["P", "4a", 0.8616, 0.8616, 0.8616], ["S", "4a", 0.64, 0.64, 0.64]], "relaxed_in": "r²SCAN", "starting_structure": "a calculated one from the Materials Project"}, "ground_state": {"method": "r²SCAN", "program": "our DFT code", "energy_above_hull_meV_per_atom": 14, "magnetic_order": "none"}, "notes_on_the_results": {"notes": ["VASP then ran HSE06 on three of the defect's structures and on the perfect cell, with the atoms held. Those are the states that were stable in r²SCAN or might become so, and the hybrid hasn't tested any other charge. The valence-band top is the perfect cell's highest level, moved by r²SCAN's step from its k-point to the true top, and the gap of 2.7 eV is HSE06's by our DFT code. These values leave out spin–orbit coupling, which narrows the ground state's gap by 0.06 eV.", "As the Fermi level rises through the gap, the defect's charge goes from +1 to 0, then −1. (+1/0) lies 2.35 eV above the valence-band top and 0.36 eV below the conduction-band bottom. (0/−1) lies 2.69 eV above the valence-band top and 0.02 eV below the conduction-band bottom.", "Counting from the valence-band top, the study from r²SCAN's energies, in the same gap, has (+1/0) at 2.26 eV; (0/−1) at 2.64 eV. Not all of that study's levels are settled.", "At a charge of +1, it has 1 P at 2.37 Å and 3 Ir at 2.48 Å, where S had 1 P at 2.18 Å and 3 Ir at 2.41 Å. At a charge of 0, with one unpaired electron and 43% of the atoms' spin on one P, it has 3 Ir at 2.48 Å and 1 P at 2.58 Å, where S had 1 P at 2.18 Å and 3 Ir at 2.41 Å. At a charge of −1, it has 3 Ir at 2.48 Å and 1 P at 2.71 Å, where S had 1 P at 2.18 Å and 3 Ir at 2.41 Å.", "The level (0/−1) lies so near the conduction-band bottom that the charge −1 may not be stable. In such a compound of Ir, HSE06's gap may be too wide as well as too narrow, and the levels' depths err with it.", "The remaining notes are on the crystal's structure and ground state.", "The crystal lies 14 meV per atom above another structure of this formula, one built by analogy with a form of IrSbS, in space group Pca2_1."], "on_the_method": {"known_error": "Twenty donors' levels were 0.13 eV from measured ones on average, but the eight deeper than 0.1 eV were 0.3 off and the worst 1.2."}}, "run_times": {"this_property": ["Our DFT code, r²SCAN single point (12 atoms, 54 k-points): 9 s on 4 vCPUs (Intel Xeon).", "Our DFT code, HSE06 single point with band energies (12 atoms, 54 k-points, bands at 5 k-points): 49 s on 16 vCPUs (AMD EPYC).", "Our DFT code, r²SCAN single point with band energies (12 atoms, 5×5×5 k-mesh, bands at 4 k-points): 8 s on 4 vCPUs (Intel Xeon).", "Our DFT code, r²SCAN DFPT Γ-point phonons, permittivity and Born charges with their ground state (12 atoms, 5×5×5 k-mesh, further k-points of its own for the field's response): 25 s on 16 vCPUs (AMD EPYC).", "pydefect, finite-size charge corrections, 12 runs: 2 s each on 4 vCPUs, summing to 24 s.", "Its runs, timed or not, include those on the perfect crystal, and the semilocal search for the defect's structures."]}}